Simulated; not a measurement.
{"formula": "Hg2NpBr4", "space_group": "P-1", "property": "orbital make-up of the electronic states", "method": {"name": "r²SCAN+U (U = 1 eV on Np), with Löwdin's projections of the states", "program": "dft", "known_error": "We haven't tested it with a U on an f shell, and without a U another choice of orbitals often changes a share by 10 to 60% of itself, and typically moves a centre by 0.1 eV, or by 0.3 for an early metal's d and 0.7 for a metal's p."}, "notes": ["The DFT code projects the states on free atoms' orbitals, made orthogonal by Löwdin's method, and our own script averages over energy, so counts and shares are approximate.", "A shell's centre is the mean energy of the middle 80% of its filled states, over all its element's atoms, and its marks are the means around their 10% and 90% points. Its count includes its share of the bonds, so a formally empty shell has one too.", "The U lowers the filled states of the shell that it acts on and raises the empty ones, so these figures depend on its size.", "In reality the 5f states of Np are much changed by spin–orbit coupling and by correlation, which are left out, so their figures are only a rough guide.", "The shares of the highest filled and the lowest empty state are means over any states that are degenerate with them. Those within 0.3 eV can differ, since a flatter band nearby can outweigh that state.", "The d shell of Np is wide enough to take in part of the neighbours' states, so its weight in the filled states can be too high.", "These states are calculated without spin–orbit coupling, which would split Br 4p and Hg 5d.", "The remaining notes are on the crystal's structure and ground state.", "The ground state's moments on neptunium are the spins alone, without the orbital moments that spin–orbit coupling brings. The real moments on neptunium, and their order, may be quite different, or they may vanish.", "With spin–orbit coupling a gap in r²SCAN+U is usually too narrow, so it needn't be nearer the real one than the gap without.", "r²SCAN+U can choose the wrong magnetic order, or give one to a crystal that really has none."], "caution": "Some of these results are doubtful; see the notes after them.", "structure": {"cell": {"a": 7.353, "b": 9.295, "c": 8.408, "alpha": 104.11, "beta": 61.87, "gamma": 86.57}, "sites": [["Hg", "2i", 0.2196, 0.1121, -0.0938], ["Hg", "2i", 0.0836, 0.9705, 1.1925], ["Np", "2i", 0.3407, 0.5493, 0.3328], ["Br", "2i", 0.118, 0.3065, 0.455], ["Br", "2i", 0.2539, 0.4577, 0.0181], ["Br", "2i", 0.3241, 0.6722, 0.6962], ["Br", "2i", 0.3267, 0.8781, 0.3535]], "relaxed_in": "r²SCAN+U (U = 1 eV on Np)", "starting_structure": "a calculated one from the Alexandria database"}, "values": {"filled_shells": {"Hg 5d": {"electrons_per_atom": 10.0, "centre_eV": -5.85, "lower_mark_eV": -6.7, "upper_mark_eV": -5.1}, "Np 6d": {"electrons_per_atom": 1.7, "centre_eV": null, "lower_mark_eV": null, "upper_mark_eV": -1.9}, "Np 5f": {"electrons_per_atom": 4.2, "centre_eV": -0.49, "lower_mark_eV": -1.8, "upper_mark_eV": -0.2}, "Br 4p": {"electrons_per_atom": 5.4, "centre_eV": -2.55, "lower_mark_eV": -3.8, "upper_mark_eV": -1.4}}, "shares_within_0.3_eV_of_the_valence_band_top_percent": {"Np 5f": 71, "Br 4p": 19, "Np 6d": 1, "Hg 5d": 1, "the rest": 8}, "shares_within_0.3_eV_of_the_conduction_band_bottom_percent": {"Br 4p": 13, "Np 6d": 3, "Np 5f": 1, "Hg 5d": 1, "the rest": 82}, "shares_of_the_highest_filled_state_percent": {"Np 5f": 35, "Br 4p": 31, "Hg 5d": 2, "the rest": 31}, "shares_of_the_lowest_empty_state_percent": {"Br 4p": 12, "Np 6d": 2, "Hg 5d": 1, "the rest": 85}, "other_spins_edge_below_the_valence_band_top_eV": 0.26, "other_spins_edge_above_the_conduction_band_bottom_eV": 0.01, "top_and_bottom_have_opposite_spins": true}, "ground_state": {"method": "r²SCAN+U", "program": "dft", "energy_above_hull_meV_per_atom": 52, "magnetic_order": "ferromagnetic", "kind_of_order_is_decided_in_this_method": false}, "notes_on_the_results": {"notes": ["Part of Np 6d lies far down, among the s bands, which pull its lower mark down to −14.6 eV, and can pull its centre too, which comes out at −4.55 eV, so neither is given as a value.", "Energies are from the valence-band top, and states are counted down to −12 eV, or −17 for Hg 5d, Np 6d and Br 4p. A shell may have gaps between its marks, so its centre is a mean and needn't be a level. Weight in a distant band can pull a mark far out, and the centre too.", "The rest of the states lies in shells that aren't named, such as most elements' outer s, or in no orbital, as between the atoms. At the conduction-band bottom it is so large that the named shells are a poor description. Most metals' empty p shells aren't projected on, so their neighbours' counts and shares take in part of that weight.", "The remaining notes are on the crystal's structure and ground state.", "The crystal's relaxation moved far from the starting structure.", "The magnetic order is undecided, since the lowest states are too close to rank with confidence.", "The gap depends on the order: in r²SCAN+U and on the same k-points, another state, with opposed spins and no net moment, has a gap that is 0.07 eV wider.", "The electrons with a U may settle in several states, and this is the lowest that a search found in this cell."]}, "run_times": {"this_property": ["r²SCAN+U single point with density of states (14 atoms, 48 k-points, 504-point k-mesh for the density of states, spin-polarised): 6.0 min on 16 vCPUs (AMD EPYC)."]}}